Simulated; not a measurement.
{"step": "Al(C2H5)2(CH3)* → Al(C2H5)(CH3)* + C2H5*", "face": "Al₃Ta(110)", "about": "Part of a network of reactions for the thermal atomic layer deposition of Al3Ta on itself. The slab was cut from the crystal at rev-vdW-DF2's lattice (a = 3.846, c = 8.550 Å), and is 8.1 Å thick, with its lowest 57% of atoms held and Al outermost. In rev-vdW-DF2 it had the lowest surface energy of 23 endings of 9 low-index faces that aren't polar, each in its smallest cell, at chemical potentials midway between those of the film's equilibria with its two neighbouring solids. In rev-vdW-DF2's tests of this slab with Cl, CO and an adatom, a finer k-mesh than the energies' moved an energy of adsorption by up to 0.01 eV (0.7%), a wider cell (where the site was the same) by 0.01 eV (0.6%), and more held layers by 0.04 eV (2.3%), where the percentages are of those energies' mean size.", "method": "Plane-wave PAW DFT in our DFT code. rev-vdW-DF2 made the structures and vibrations, from starts that learned potentials proposed, and r²SCAN+rVV10, optB88-vdW and RPBE are single points on those structures. optB88-vdW is close kin to rev-vdW-DF2, so their agreement shows little, and RPBE has no dispersion, so it binds large fragments too weakly. A star marks what is adsorbed. Each fragment is alone in its cell on a clean face, where a film that grows is crowded and rough. Energies are electronic, with no zero-point energy unless they say so. The slab is Al66Ta18, with its lowest 48 atoms held, in a cell of 1.40 nm² by 27.5 Å, with a dipole correction. Its k-mesh is 2×2 shifted for structures and 3×3 for energies, which are extrapolated from a Gaussian smearing of 0.2 eV. Each energy had a search for lower electronic states. rev-vdW-DF2's also tested for a magnet, and the other methods have spin only where it found one. Wavenumbers are with the slab held still, so by the reduced mass the stretch of a bond to one of its atoms is too low, by up to about half where that atom is much the lighter. Reactants and products are each at their lowest found, and apart, from runs that aren't among those timed here. Free molecules and solids were relaxed in rev-vdW-DF2 too, in cells and meshes of their own, and each method has one cutoff for them and the slab. Atoms count as bonded within 1.22 times the sum of their covalent radii plus 0.1 Å, and hollows of different stacking aren't told apart.", "search": "The learned potential PET-MAD began 18 scans and 40 guesses with the bonds half made, and refined the lowest, which it also tried at 24 other places. Another learned potential climbed from 32 copies of the lowest tops. DFT tried 4 of the lowest paths, and a lower one may exist. Moves between sites and conformers are taken to be faster than the step. One calculator jumped between all these structures, which is the likely cause of any warning on its trajectory's energy.", "known_errors": ["Against 15 barriers of small molecules on Ru, Rh, Ir and NiAl, derived from measurements (three are those of functionals that match molecular beams, one of them RPBE), the mean absolute error was 0.41 eV (46% of the mean size) in rev-vdW-DF2, 0.50 (55%) in r²SCAN+rVV10, 0.35 (39%) in optB88-vdW and 0.16 (18%) in RPBE. On average rev-vdW-DF2 put the 7 from the gas 0.56 eV (77%) too low, the 5 splittings on the surface 0.29 eV (31%) too low and the 3 recombinations 0.28 eV (22%) too high. In rev-vdW-DF2, 29 differences between them of over 0.2 eV (0.87 on average) were 58% off, and 86% had the right sign. So rev-vdW-DF2 missed our pass mark (0.2 eV and 25%, with differences under 50% off and 85% right in sign). RPBE met it. Trends between faces are barely tested. No measured case had a halogen, a precursor or a large ligand, or was on Mo or a silicide.", "In all 26 whole reactions that were checked against tabulated enthalpies (of metal halides, carbonyls and RuO₄), all four methods put the way from the gaseous precursor to the film too far uphill, by a mean 1.6 to 1.9 eV a molecule (47% to 57% of the mean size). Their spread doesn't show this error, and how it's shared among the steps is unknown.", "A random 162 steps were searched again on PET-MAD alone, about three times as hard and from another seed. In rev-vdW-DF2 its top was over 0.1 eV lower (about 14% of a typical barrier) in 24, and that much higher in 11. Only 10 of the lower ones were converged saddles that lead to the products, and those were at most 0.5 eV lower.", "As a test of the program alone, VASP made r²SCAN+rVV10 single points on the same structures for 1099 steps of smaller fragments without spin. Its barriers differed from our DFT code's by a mean 0.004 eV (0.6% of their mean size), and by at most 0.03."], "outcome": "The top is a saddle that was converged on DFT's forces, with a negative curvature along its mode. DFT relaxations from its two sides gave the structures before and after it. Those could stop at 0.05 eV/Å, so either may be a shelf and no true minimum. The Al–C distance is already 2.80 Å in the minimum before this saddle, which is past what counts as a bond. DFT also followed that first stretch, and its top lies 0.18 eV lower in rev-vdW-DF2, though that is no converged saddle.", "top_above_the_reactants_eV": {"rev-vdW-DF2": 0.25, "r²SCAN+rVV10": 0.31, "optB88-vdW": 0.23, "RPBE": 0.15, "range": "0.16 eV, 68% of their mean size (0.08 eV without RPBE)"}, "top_above_the_free_molecule_eV": {"rev-vdW-DF2": -1.1, "r²SCAN+rVV10": -1.24, "optB88-vdW": -1.08, "RPBE": 0.01, "range": "1.25 eV, 146% of their mean size (0.16 eV without RPBE)", "signs": "too near zero to tell"}, "reaction_energy_eV": {"rev-vdW-DF2": 0.14, "r²SCAN+rVV10": 0.3, "optB88-vdW": 0.09, "RPBE": -0.12, "range": "0.42 eV, 258% of their mean size (0.21 eV without RPBE)", "signs": "differ, but only by RPBE's"}, "rates": {"about": "By transition-state theory, at kT/h over the highest in free energy of the top and the two sides, with no tunnelling, diffusion or count of equivalent paths. Where two fragments meet, a constant is per site, and is to be multiplied by both coverages. The adsorbate's atoms vibrate harmonically on a rigid slab, with imaginary modes and those under 50 cm⁻¹ raised to that, which understates the entropy of what is loosely bound.", "°C": [200, 300, 400], "forward": {"rev-vdW-DF2_zero_point_change_to_the_top_eV": -0.03, "rev-vdW-DF2_prefactor_over_the_top_at_300_°C_per_s": "9.5e+12", "log10_rate_constant_per_s": {"rev-vdW-DF2": [10.6, 11.1, 11.4], "r²SCAN+rVV10": [10.0, 10.6, 10.9], "optB88-vdW": [10.8, 11.2, 11.5], "RPBE": [11.7, 11.9, 12.1], "range": [1.7, 1.3, 1.2], "range_without_RPBE": [0.8, 0.6, 0.6]}}, "backward": {"rev-vdW-DF2_zero_point_change_to_the_top_eV": 0.0, "rev-vdW-DF2_prefactor_over_the_top_at_300_°C_per_s": "1.5e+11", "log10_rate_constant_per_s": {"rev-vdW-DF2": [10.1, 10.2, 10.4], "r²SCAN+rVV10": [11.1, 11.1, 11.1], "optB88-vdW": [9.7, 10.0, 10.1], "RPBE": [8.3, 8.8, 9.2], "range": [2.8, 2.3, 1.9], "range_without_RPBE": [1.4, 1.1, 1.0]}}, "from_the_gas": {"about": "Of an ideal gas that is trapped at every collision, and then either leaves or takes this step, on 15 sites a nm².", "collisions_per_site_and_s_at_10_Pa": [8100.0, 7300.0, 6800.0], "log10_chance_per_collision": {"rev-vdW-DF2": [0.0, 0.0, 0.0], "r²SCAN+rVV10": [0.0, 0.0, 0.0], "optB88-vdW": [0.0, 0.0, 0.0], "RPBE": [-7.2, -7.0, -6.9], "range": [7.2, 7.0, 6.9], "range_without_RPBE": [0.0, 0.0, 0.0]}}}, "in_rev-vdW-DF2": {"apart": {"Al(C2H5)2(CH3)*": "Al to 2 Al and 1 Ta; C to 1 Al (×2)", "Al(C2H5)(CH3)*": "Al to 4 Al and 1 Ta", "C2H5*": "C to 1 Al"}, "along_the_path": {"before": {"eV_against_the_top_on_the_structures_mesh": -0.19, "parting_Al1–C9_Å": 2.8, "bonded": "Al to 3 Al and 1 Ta; C to 1 Al (×2)"}, "top": {"eV_against_the_top_on_the_structures_mesh": 0.0, "parting_Al1–C9_Å": 3.4, "bonded": "Al to 3 Al and 1 Ta; C to 1 Al"}, "after": {"eV_against_the_top_on_the_structures_mesh": -0.13, "parting_Al1–C9_Å": 3.48, "bonded": "Al to 3 Al and 1 Ta; C to 1 Al (×2)"}}, "at_the_top": {"bonds_to_the_slab_Å": {"Al1–Al(s)": [2.67, 2.71, 3.13], "Al1–Ta(s)": [2.78], "C9–Al(s)": [2.04]}, "own_bonds_Å": {"Al1–C2": 2.04, "C2–C5": 1.53, "C9–C12": 1.53, "Al1–C16": 2.02}, "bader_charge_e": -0.83, "bader_charges_e": {"Al1": 1.43, "C2": -0.69, "C5": 0.03, "C9": -0.6, "C12": 0.02, "C16": -0.74}, "work_function_eV": {"clean": 4.01, "with_it": 3.86}, "d_band_centre_of_the_bonded_atoms_when_clean_eV": 0.47, "largest_move_of_a_slab_atom_Å": 0.31, "wavenumbers_cm-1": "45i 45 50 78 100 106 114 140 156 171 203 220 226 241 260 286 421 476 504 559 569 596 645 867 889 918 938 980 984 1142 1158 1185 1201 1220 1345 1358 1366 1376 1380 1394 1428 1438 1445 1448 2824 2847 2865 2870 2898 2915 2928 2946 2957 2967 2968 2981 3005", "structure_Å": "Al1 0.00 0.00 1.43; C2 -0.07 1.64 2.64; H3 0.86 1.46 3.21; H4 0.13 2.64 2.19; C5 -1.27 1.75 3.59; H6 -1.16 2.58 4.31; H7 -1.42 0.83 4.16; H8 -2.20 1.94 3.03; C9 2.40 -2.23 2.34; H10 2.16 -1.22 2.73; H11 1.61 -2.90 2.72; C12 3.75 -2.68 2.91; H13 3.76 -2.69 4.01; H14 4.02 -3.69 2.56; H15 4.57 -2.00 2.59; C16 -0.83 -1.44 2.59; H17 -0.30 -1.32 3.55; H18 -1.89 -1.19 2.75; H19 -0.78 -2.52 2.36; Ta(s) 0.86 -0.03 -1.21; Al(s) -1.86 -0.03 -1.08; Al(s) -0.50 2.19 -0.03; Al(s) -0.50 -2.21 -0.06; Al(s) 2.28 -2.20 0.30"}}, "notes": ["No barrier was sought between the gas and its adsorbed state."], "run_times": ["a search for a fragment's poses with the learned potential PET-MAD (103 atoms): 776 s on 16 vCPUs (AMD EPYC).", "a search for a step's saddles with the learned potential PET-MAD (103 atoms): 2,135 s on 16 vCPUs (Intel Xeon).", "rev-vdW-DF2 search for a saddle and its ends in our DFT code, with the learned potential PET-MAD choosing the steps, 3 runs (103 atoms): 611 to 1,649 s each on 16 vCPUs (AMD EPYC, Intel Xeon).", "rev-vdW-DF2 relaxation of a slab in our DFT code (84 atoms): 35 s on 16 vCPUs (AMD EPYC).", "rev-vdW-DF2 single point on a slab in our DFT code, with a search for lower electronic states, 3 runs (84 to 103 atoms): 17 to 239 s each on 16 vCPUs (AMD EPYC).", "r²SCAN+rVV10 single point on a slab in our DFT code, with a search for lower electronic states, 2 runs (84 to 103 atoms): 101 to 211 s each on 16 vCPUs (AMD EPYC).", "optB88-vdW single point on a slab in our DFT code, with a search for lower electronic states, 2 runs (84 to 103 atoms): 38 to 61 s each on 16 vCPUs (AMD EPYC).", "RPBE single point on a slab in our DFT code, with a search for lower electronic states, 2 runs (84 to 103 atoms): 43 to 51 s each on 16 vCPUs (AMD EPYC).", "searches for saddles and their ends with a learned potential, and not DFT (103 atoms): 47 s on one shared H100.", "rev-vdW-DF2 force constants of an adsorbate by finite differences in our DFT code, 4 runs (103 atoms): 532 to 1,421 s each on 16 vCPUs (AMD EPYC, Intel Xeon)."]}